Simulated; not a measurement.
{"formula": "Ca2Co3Rh2B4", "space_group": "Fmmm", "property": "optical response and colour of a metal", "method": {"name": "r²SCAN", "program": "dft", "known_error": "In our tests on 21 metals, its reflectance near 633 nm missed the measured one by 4 percentage points in the median, but by 19 to 28 in copper, TiN and AuAl₂, and in an earlier test by 38 in VN."}, "notes": ["The spectrum is that of independent particles, without local fields or spin–orbit coupling. The free electrons' damping isn't calculated, but taken as 0.1 eV. The transitions between bands are smeared by 0.1 eV, and their lifetimes, which would smooth peaks and dips, are left out.", "A reflectance is a flat surface's at normal incidence, and the colour is that of its mirror reflection in daylight. They and ε are means over polarisations. The film is free-standing and has that mean ε, and the sunlight is AM1.5G. The sphere is far smaller than the wavelength, and a value for a range is a mean over photon energy.", "The lowest plasmon is taken as the first energy at which ε₁ rises through zero with an ε₂ under 2, or under 5 if that zero is sharp. The strongest peak of energy loss can lie far higher. Over 8 eV ε₁ often grazes zero, so the plasmon can be many eV wide, and another zero could have counted. Its energy hasn't been tested against measurement.", "The remaining notes are on the crystal's structure and ground state.", "r²SCAN puts the magnetic metals Cr, Fe and Co too low in energy beside many of their compounds, so one that has been made can seem unstable, most of all where that element is among its competing phases."], "values": {"unscreened_plasma_energy_of_free_electrons_eV": 3.09, "least_unscreened_plasma_energy_over_polarisations_eV": 2.67, "polarisation_of_plasmon_and_onset": "along c", "lowest_plasmon_eV": 16.76, "interband_onset_eV": null, "reflectance_percent": {"450 nm": 47, "550 nm": 53, "633 nm": 55, "650 nm": 55}, "permittivity_at_633_nm": {"ε1": -1.5, "ε2": 20}, "interband_ε2": {"0.5 eV": 27, "0.75 eV": 28, "1 eV": 28, "1.25 eV": 28, "1.5 eV": 28, "2 eV": 19, "3 eV": 11, "5 eV": 6.5}, "plasmonic_quality_−ε1/ε2_at_633_nm": 0.07, "colour_CIELAB": {"L*": 77, "a*": 0, "b*": 5, "C*": 5}, "sunlight_absorbed_by_an_opaque_piece_percent": 46, "daylight_through_a_10_nm_film_percent": 26, "width_of_hyperbolic_range_eV": 0.0, "absorption_of_a_small_sphere_in_water_um2_per_um3": {"400 to 700 nm": 18, "700 to 1350 nm": 4.6}, "mean_interband_ε2_from_800_to_2500_nm": 28}, "structure": {"cell": {"a": 5.252, "b": 9.326, "c": 10.774}, "sites": [["Ca", "8i", 0, 0, 0.3567], ["Co", "4a", 0, 0, 0], ["Co", "8f", 0.25, 0.25, 0.25], ["Rh", "8e", 0.25, 0.25, 0], ["B", "16m", 0, 0.1539, 0.1367]], "relaxed_in": "r²SCAN", "starting_structure": "a calculated one from the Open Quantum Materials Database"}, "ground_state": {"method": "r²SCAN", "program": "dft", "energy_above_hull_meV_per_atom": 51, "magnetic_order": "none"}, "notes_on_the_results": {"notes": ["The free electrons' plasma energy is 3.09 eV (2.8 along a, 2.7 along b and 3.7 along c). The plasmon is given for light polarised along c, where the crystal conducts best. That polarisation's ε₁ first rises through zero at 0.62 eV, but with an ε₂ of 32 that is too damped to count as a plasmon. The lowest zero that is sharp, or has little loss, is the plasmon at 16.76 eV.", "For light polarised along c, the ε₂ of the transitions between bands is already over 1 at 0.3 eV, the lowest energy that is looked at, so no onset is given. A clear window, in which it stays under 1 just above the plasmon, is looked for only where the plasmon lies under 5 eV.", "At 633 nm, by axis, ε is 3.5 + 17i along a, −1.4 + 19i along b and −6.6 + 25i along c. Depending on the polarisation, it reflects 48% along a, 54% along b and 63% along c, a contrast of 15 points.", "The absorption of a small sphere of it in water has no strong, clear peak between 0.5 and 5 eV, but rises to 60 μm² per μm³ by 5 eV. The sphere's plasmon needs ε₁ near −3.5 and a small ε₂.", "From 4.03 eV to 5.95 eV, ε₁ is negative for one polarisation and positive for another, and that is the widest of several such stretches. But to count as hyperbolic it has to be larger in size than ε₂ in both, and no such range is 0.05 eV wide. Within that stretch it comes nearest at 4.64 eV, where ε is −1.9 + 7.6i along a, 2.2 + 6.8i along b and −0.99 + 7.9i along c."]}, "run_times": {"this_property": ["r²SCAN single point with independent-particle optics (11 atoms, 8×8×8 k-mesh, 137 bands, k·p interpolation between the k-points): 2.7 min on 4 vCPUs (Intel Xeon)."]}}